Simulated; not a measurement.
{"formula": "InCrUO6", "space_group": "P-31c", "property": "band gap", "method": {"name": "HSE06, without phonons or spin–orbit coupling, but for the values that name the coupling", "program": "dft", "known_error": "In our tests on 44 magnetic insulators of 3d metals, HSE06 missed the measured gap, mostly an edge of absorption, by 0.7 eV on average, and was usually too wide."}, "notes": ["The least direct gap is taken within one spin.", "Excitations within a partly filled d shell can absorb light far below this gap.", "That is with the moments along c, and is only an estimate, since a magnet's band edges may be other states in the two methods.", "The remaining notes are on the crystal's structure and ground state.", "r²SCAN+U can choose the wrong magnetic order, or give one to a crystal that really has none."], "structure": {"cell": {"a": 5.21, "c": 9.268}, "sites": [["In", "2c", "1/3", "2/3", 0.25], ["Cr", "2d", "2/3", "1/3", 0.25], ["U", "2b", 0, 0, 0], ["O", "12i", 0.0247, 0.3436, 0.6291]], "relaxed_in": "r²SCAN+U (U = 1 eV on Cr and 1 eV on uranium)", "starting_structure": "a calculated one from the Alexandria database"}, "values": {"band_gap_eV": 2.85, "gap_type": "indirect, but nearly direct", "valence_top_at": "M", "conduction_bottom_at": "Γ", "least_direct_gap_eV": 2.86, "least_direct_gap_at": "M", "band_gap_with_spin_orbit_eV": 2.69, "sizes_of_the_largest_moments_within_atomic_spheres_μB": {"Cr": 2.45}}, "ground_state": {"method": "r²SCAN+U", "program": "dft", "energy_above_hull_meV_per_atom": 42, "band_gap_eV": 1.44, "band_gap_with_spin_orbit_eV": 1.28, "magnetic_order": "ferromagnetic"}, "notes_on_the_results": {"notes": ["Both edges belong to the majority spin.", "The gap with spin–orbit coupling is HSE06's, less the 0.16 eV that the coupling takes from the gap in r²SCAN+U on this structure."]}, "run_times": {"this_property": ["HSE06 single point with band energies (18 atoms, 48 k-points, bands at 2 k-points, spin-polarised): 64 s on 16 vCPUs (AMD EPYC)."]}}